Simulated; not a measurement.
{"formula": "SrCu3Mn4O12", "space_group": "Im-3", "property": "lattice thermal conductivity", "of": {"temperature_K": 300}, "method": {"name": "the phonons' Boltzmann equation with three-phonon, four-phonon and isotope scattering but none by electrons or spins, and wave-like tunnelling between branches, on forces from r²SCAN+U", "program": "The DFT code, phono3py 4.13 and FourPhonon 1.3, with our own scripts for the force constants", "known_error": "In our test of r²SCAN near 300 K on 44 crystals that are bonded in three dimensions, it lay typically 13% above single crystals' measured values and 50% above polycrystals', and one in ten was off by a factor of 2. None of those was a metal or a magnet, or held hydrogen."}, "notes": ["The conductivity is a mean over directions, for the perfect lattice as it is at 0 K, whether or not that survives to this temperature.", "The force constants were fitted to the forces in 50 randomly displaced supercells, without the long-range forces of Born charges, which need a gap.", "The forces are those of the ferrimagnetic state that was calculated, at 0 K. Heat that the spins carry is left out, and so is their scattering of phonons. That scattering would lower the lattice's part, above all where the spins are disordered.", "The strongest bonds set the cubic forces' share, which says little of a loosely held atom.", "The carriers' medians are weighted by the heat that each mode carries, and that of the free path needn't be the product of the other two. These medians follow whichever modes still carry the heat, so more scattering can raise them.", "Branches are counted from the lowest at each wavevector.", "The phonons' mesh has 343 wavevectors, and a listed mode's share of the heat is that of all its equivalent wavevectors together. The modes nearest Γ also stand for the longer waves that the mesh misses, so their shares, and those of the lowest frequencies, depend on the mesh.", "Tunnelling between branches is in the conductivity, and is left out of the shares of the heat and of the medians.", "The crystal is taken as perfectly ordered, and any mixing of its elements on one kind of site, as in a solid solution, would usually lower the conductivity, and greatly if their masses differ widely.", "The heat capacity and the diffusivity too are the vibrations' alone.", "The supercells' electrons are smeared by 0.2 eV, which weakens any anomaly that comes from the Fermi surface.", "Wavevectors q are in the reciprocal axes of the conventional cell.", "The remaining notes are on the crystal's structure and ground state.", "r²SCAN binds monovalent Cu in oxides too weakly against divalent Cu and the metal, by about 0.1 eV for each Cu atom in our test against measurement. So it makes Cu₂O unstable against CuO and Cu, though the real one is stable.", "r²SCAN+U can choose the wrong magnetic order, or give one to a crystal that really has none."], "caution": "Some of these results are doubtful; see the notes after them.", "values": {"conductivity_W_per_m_K": 19, "isotopically_pure_conductivity_W_per_m_K": 19, "conductivity_in_100_nm_grains_W_per_m_K": 9.7, "frequency_below_which_heat_is_carried_in_100_nm_grains_cm-1": {"50%": 120, "90%": 290}, "percent_of_heat_by_the_lowest_three_branches_in_100_nm_grains": 65, "lattice_thermal_diffusivity_mm2_per_s": 5.6, "isochoric_heat_capacity_MJ_per_m3_K": 3.3, "heat_carriers": {"median_free_path_nm": 84, "median_speed_km_per_s": 4.2, "median_lifetime_ps": 18, "percent_of_heat_capacity_that_carries_half_the_heat": 0.68}, "frequency_below_which_heat_is_carried_cm-1": {"50%": 75, "90%": 239}, "percent_of_heat_by_frequency_cm-1": {"0 to 50": 20, "50 to 100": 38, "100 to 150": 24, "150 to 200": 4, "200 to 250": 5, "250 to 300": 4, "over 300": 5}, "percent_of_heat_by_branch": {"1": 33, "2": 23, "3": 25, "4": 1, "5": 0, "6": 1, "7 to 60": 17}, "modes_that_carry_the_most_heat": [{"branch": 3, "at": "q = (1/7, 1/7, 0)", "equivalent_wavevectors": 12, "frequency_cm-1": 72, "speed_km_per_s": 7.5, "lifetime_ps": 37, "percent_of_heat": 15.8}, {"branch": 1, "at": "q = (1/7, 1/7, 0)", "equivalent_wavevectors": 12, "frequency_cm-1": 40, "speed_km_per_s": 4.3, "lifetime_ps": 100, "percent_of_heat": 14.7}, {"branch": 3, "at": "q = (2/7, 1/7, 1/7)", "equivalent_wavevectors": 24, "frequency_cm-1": 120, "speed_km_per_s": 6.4, "lifetime_ps": 14, "percent_of_heat": 6.2}, {"branch": 2, "at": "q = (1/7, 1/7, 0)", "equivalent_wavevectors": 12, "frequency_cm-1": 44, "speed_km_per_s": 4.5, "lifetime_ps": 32, "percent_of_heat": 5.0}, {"branch": 1, "at": "q = (2/7, 1/7, 1/7)", "equivalent_wavevectors": 24, "frequency_cm-1": 71, "speed_km_per_s": 4.3, "lifetime_ps": 21, "percent_of_heat": 4.3}, {"branch": 2, "at": "q = (2/7, 1/7, 1/7)", "equivalent_wavevectors": 24, "frequency_cm-1": 72, "speed_km_per_s": 4.2, "lifetime_ps": 18, "percent_of_heat": 3.6}, {"branch": 1, "at": "q = (2/7, 0, 0)", "equivalent_wavevectors": 6, "frequency_cm-1": 56, "speed_km_per_s": 4.2, "lifetime_ps": 57, "percent_of_heat": 3.2}, {"branch": 2, "at": "q = (2/7, 0, 0)", "equivalent_wavevectors": 6, "frequency_cm-1": 57, "speed_km_per_s": 4.2, "lifetime_ps": 46, "percent_of_heat": 2.6}], "heat_capacity_weighted_anharmonic_linewidth_percent_of_frequency": 0.95, "cubic_forces_at_classical_thermal_displacements_percent_of_harmonic": 15, "four_phonon_percent_of_heat_carrying_phonons_scattering": 3, "tunnelling_percent_of_conductivity": 3}, "structure": {"cell": {"a": 7.246}, "sites": [["Sr", "2a", 0, 0, 0], ["Cu", "6b", 0, 0.5, 0.5], ["Mn", "8c", 0.25, 0.25, 0.25], ["O", "24g", 0, 0.1841, 0.3053]], "relaxed_in": "r²SCAN+U (U = 1.7 eV on Mn)", "starting_structure": "a calculated one from the Alexandria database"}, "ground_state": {"method": "r²SCAN+U", "program": "dft", "energy_above_hull_meV_per_atom": 16, "magnetic_order": "ferrimagnetic", "kind_of_order_is_decided_in_this_method": false}, "notes_on_the_results": {"notes": ["In r²SCAN+U the crystal has no gap, or one of under 0.1 eV. Heat that electrons carry, which is most of a good metal's, is left out, and so is their scattering of phonons. In our test, InAs, InSb and black phosphorus, whose calculated gaps are under 0.1 eV, came within 13% of their measured conductivities. Cu, TiC and θ-TaN came within 15% of the lattice's part in published calculations that have that scattering, but W was 4 times as high. Al was about 2 to 3.5 times as high as published even without it. TiN, HfN, TaC and NbC, which were checked for their high values, were 4 to 9 times as high as published lattice parts.", "The conductivity would be 3% higher without four-phonon scattering, and 1% higher in the relaxation-time approximation.", "Our own correction for the longest sound waves, which phono3py's mesh samples poorly, gives 18% of the conductivity.", "The grains' walls are taken to scatter every phonon. The conductivity in grains includes 0.64 W/(m K) of tunnelling, which was calculated again with the walls' scattering added to the modes' widths.", "Tunnelling isn't calculated again for the mean values without four-phonon scattering and with one isotope of each element, but is held at 0.64 W/(m K).", "By the fitted force constants, the lowest optical mode at Γ is 142 cm⁻¹, with 83% of its kinetic energy on Cu; and the lowest mode of the waves that double the cell, at N, is 120 cm⁻¹, moving the atoms mostly across the wavevector, with 34% of its kinetic energy on Sr, 31% on Cu, 20% on Mn and 16% on O. A mode can be low because its atoms are heavy, so these shares needn't show which atom is held most loosely.", "A separate calculation of its harmonic spectrum, by frozen waves, found no imaginary mode at its own wavevectors.", "The remaining notes are on the crystal's structure and ground state.", "The magnetic order is undecided, since the runs disagree on how the lowest states rank.", "Against the structure on which the magnetic orders were first compared, the lowest one's relaxation shifts atoms by up to 0.05 Å.", "The crystal comes out as a metal with its U, which suits insulators: a U favours moments, and an order of charges or orbitals that would open a gap can be missed."]}, "run_times": {"this_property": ["Drawing of randomly displaced supercells: 2 s on 4 vCPUs (Intel Xeon).", "r²SCAN+U single point, 54 runs (spin-polarised): from 63 s (80 atoms, 16 k-points) to 9.4 min (100 atoms, 72 k-points) on 16 vCPUs, summing to 2.0 h.", "phono3py and FourPhonon, phonon Boltzmann transport with three-phonon scattering and randomly sampled four-phonon processes, after a fit of force constants to given forces (20 atoms, 343 three-phonon q-points): 2.1 min on 16 vCPUs (AMD EPYC).", "Together these used 33 vCPU-hours."]}}